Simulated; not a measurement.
{"formula": "Sc3OsC4", "space_group": "C2/m", "property": "relaxed structure and formation energy", "method": {"name": "r²SCAN", "program": "dft", "known_error": "On alloys and other crystals with few anions or none in our tests, it missed measured formation enthalpies by 0.05 eV per atom and volumes by 1.5% on average. Its competing phases and elements may have used any of our builds. Put on one zero, their energies agreed within 0.13 meV per atom in nine of ten, but about one magnetic run in fifty ended in another state."}, "notes": ["A learned potential took the relaxation's first steps, and DFT finished it. No distortion of lower symmetry was looked for, except any that an order of spins or orbitals brings, so the crystal may be unstable against one.", "The values with spin–orbit coupling rest on a further run, with no atom moved. All the others leave it out.", "The hull is built from a list of measured and predicted phases of these elements, in the same method. Most of those were relaxed by a learned potential and then loosely by DFT, which in a few left the potential's cell as it was.", "In our tests the cohesive energies of 22 transition metals missed by 0.4 eV per atom on average, and a compound carries its elements' errors in proportion.", "The states at the Fermi level are averaged over about 0.1 eV.", "A label such as Sc1 counts that element's sites, in the structure's order.", "The formation energy is relative to hcp Sc (ferromagnetic in r²SCAN, unlike the real metal; the moments lower that metal by about 40 meV per Sc atom), hcp Os and graphite."], "values": {"formation_energy_eV_per_atom": -0.554, "energy_above_hull_meV_per_atom": 0, "cohesive_energy_eV_per_atom": 6.89, "band_gap_eV": 0.0, "states_at_fermi_level_per_eV_per_atom": 0.21, "unenhanced_sommerfeld_coefficient_mJ_per_K2_per_mol_of_atoms": 0.49, "density_g_per_cm3": 6.71, "volume_Å3_per_atom": 11.55, "magnetic_order": "none", "formation_energy_with_spin_orbit_eV_per_atom": -0.551, "band_gap_with_spin_orbit_eV": 0.0, "states_at_fermi_level_with_spin_orbit_per_eV_per_atom": 0.2, "dimensions_of_bonding": 3, "is_polar": false, "nearest_neighbours_Å": {"C–C": 1.44, "Os–C": 2.19, "Sc–C": 2.34}, "neighbours": {"Sc1 and Sc2": "8 C at 2.40 to 2.43 Å, 4 Os at 2.73 to 2.85 Å and 6 Sc at 3.23 to 3.35 Å", "Sc3 and Sc4": "6 C at 2.34 to 2.39 Å, 2 Os at 2.84 to 2.94 Å and 8 Sc at 3.14 to 3.36 Å", "Os": "4 C at 2.19 Å, 8 Sc at 2.73 to 2.94 Å and 1 Os at 3.15 Å", "C1 and C2": "1 C at 1.44 Å, 1 Os at 2.19 Å and 5 Sc at 2.34 to 2.43 Å"}, "lowest_mixture_of_other_formulas": [{"formula": "Sc5Os2C7", "space_group": "Cmmm", "share_of_atoms": 0.875, "formation_energy_eV_per_atom": -0.547, "structure_is_by_analogy": true}, {"formula": "Sc15C19", "space_group": "P4/mnc", "share_of_atoms": 0.069, "formation_energy_eV_per_atom": -0.563, "structure_is_from": "the Materials Project"}, {"formula": "Sc4C3", "space_group": "I-43d", "share_of_atoms": 0.057, "formation_energy_eV_per_atom": -0.641, "structure_is_from": "the Materials Project"}], "energy_above_that_mixture_meV_per_atom": -1}, "measured": ["Measured at an unlisted temperature: a = 12.795 Å, b = 4.486 Å, c = 6.653 Å and β = 105.07° (Vogt et al., Inorganic Chemistry, 2009; COD 4302612). The relaxed volume is 0.2% larger. In the measured cell, the relaxed fractional coordinates put every atom within 0.02 Å of its measured place.", "Measured: volume 11.52 Å³/atom (293 K, diffraction)."], "structure": {"cell": {"a": 12.795, "b": 4.465, "c": 6.703, "beta": 105.2}, "sites": [["Sc", "2a", 0, 0, 0], ["Sc", "2c", 0, 0, 0.5], ["Sc", "4i", 0.3079, 0, 0.4036], ["Sc", "4i", 0.3104, 0, 0.9056], ["Os", "4i", 0.4996, 0, 0.2648], ["C", "8j", 0.1276, 0.1613, 0.3151], ["C", "8j", 0.1287, 0.1608, 0.813]], "relaxed_in": "r²SCAN", "before_relaxation": {"source": "a measured one from the Crystallography Open Database", "space_group": "C2/m", "cell": {"a": 12.795, "b": 4.486, "c": 6.653, "beta": 105.07}, "sites": [["Sc", "2a", 0, 0, 0], ["Sc", "2c", 0, 0, 0.5], ["Sc", "4i", 0.3079, 0, 0.4024], ["Sc", "4i", 0.31, 0, 0.9041], ["Os", "4i", 0.4997, 0, 0.2621], ["C", "8j", 0.1284, 0.1622, 0.315], ["C", "8j", 0.1293, 0.1619, 0.814]]}}, "notes_on_the_results": {"notes": ["Through their 8 C, Sc1 and Sc2 each share faces with 2 Sc, edges with 8 Sc and 4 Os, and corners with 8 Sc. Through their 6 C, Sc3 and Sc4 each share edges with 10 Sc and 2 Os, and corners with 4 Sc (Sc–C–Sc 152 to 153°) and 2 Os. Through its 4 C, Os shares edges with 8 Sc, and corners with 4 Sc.", "Another structure of this formula, a measured one (COD 4302611) in space group Immm, lies 3 meV per atom above the crystal, which counts as a tie, and has nearly the same volume.", "The relaxed crystal is itself among the listed phases, one from the Materials Project, and the Materials Project or the COD lists a sample in its space group.", "No lower state came from starting with parallel or opposed spins.", "Its electrons could fill whole bands, but these overlap the next by at least 1.03 eV."]}, "run_times": {"relaxation_and_ground_state": ["The learned potential PET-MAD, first guess at the structure, which DFT may not use (16 atoms): 17 s on 4 vCPUs (AMD EPYC).", "r²SCAN single point, 2 runs (16 atoms): 14 s (192 k-points, light settings) and 20 s (50 k-points, spin-polarised) on 4 vCPUs (AMD EPYC).", "r²SCAN single point, 12 runs: from 7 s (16 atoms, 216 k-points, light settings) to 45 s (32 atoms, 120 k-points, spin-polarised, light settings) on 16 vCPUs (AMD EPYC), summing to 3.9 min.", "r²SCAN relaxation (16 atoms, 225 k-points, 8 steps): 27 s on 16 vCPUs (AMD EPYC).", "r²SCAN single point with band energies (16 atoms, 240 k-points, bands at 369 k-points): 23 s on 16 vCPUs (AMD EPYC).", "r²SCAN single point with density of states (16 atoms, 135 k-points, 1,080-point k-mesh for the density of states): 20 s on 16 vCPUs (AMD EPYC).", "r²SCAN+SOC single point with density of states (16 atoms, 135 k-points, 1,080-point k-mesh for the density of states): 60 s on 16 vCPUs (AMD EPYC).", "Together these used 1.7 vCPU-hours."]}}